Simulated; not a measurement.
{"formula": "TiAs2Te6", "space_group": "C2/m", "property": "relaxed structure and formation energy", "method": {"name": "r²SCAN+rVV10", "program": "dft", "known_error": "On layered crystals in our tests, it missed measured formation enthalpies by 0.08 eV per atom and volumes by 1.9% on average. Its competing phases and elements may have used any of our builds. Put on one zero, their energies agreed within 0.13 meV per atom in nine of ten, but about one magnetic run in fifty ended in another state."}, "notes": ["A learned potential took the relaxation's first steps, and DFT finished it. No distortion of lower symmetry was looked for, except any that an order of spins or orbitals brings, so the crystal may be unstable against one.", "The values with spin–orbit coupling rest on a further run, with no atom moved. All the others leave it out.", "The hull is built from a list of measured and predicted phases of these elements, in the same method. Most of those were relaxed by a learned potential and then loosely by DFT, which in a few left the potential's cell as it was.", "In our tests the cohesive energies of 22 transition metals missed by 0.4 eV per atom on average, and a compound carries its elements' errors in proportion.", "The states at the Fermi level are averaged over about 0.1 eV.", "A label such as Te1 counts that element's sites, in the structure's order.", "The formation energy is relative to ω-Ti (lower in r²SCAN+rVV10 than its usual form), grey As and trigonal Te.", "Our list of phases has no other structure of this formula, so none was compared."], "values": {"formation_energy_eV_per_atom": -0.21, "energy_above_hull_meV_per_atom": 71, "cohesive_energy_eV_per_atom": 3.11, "band_gap_eV": 0.0, "states_at_fermi_level_per_eV_per_atom": 0.45, "unenhanced_sommerfeld_coefficient_mJ_per_K2_per_mol_of_atoms": 1.07, "density_g_per_cm3": 6.33, "volume_Å3_per_atom": 28.1, "magnetic_order": "none", "formation_energy_with_spin_orbit_eV_per_atom": -0.212, "band_gap_with_spin_orbit_eV": 0.0, "states_at_fermi_level_with_spin_orbit_per_eV_per_atom": 0.47, "dimensions_of_bonding": 2, "is_polar": false, "nearest_neighbours_Å": {"Ti–Te": 2.75, "As–Te": 2.81}, "neighbours": {"Ti": "6 Te (4 at 2.75 and 2 at 2.78 Å) [TiTe₆ octahedron, angles 86 to 94°]", "As": "6 Te at 2.81 to 2.90 Å", "Te1": "1 Ti at 2.78 Å and 2 As at 2.88 Å", "Te2": "3 As (2 at 2.81 and 1 at 2.86 Å)", "Te3": "2 Ti at 2.75 Å and 1 As at 2.90 Å"}, "shortest_distances_of_other_pairs_Å": {"Ti–Ti": 3.77}, "lowest_mixture_of_other_formulas": [{"formula": "As2Te3", "space_group": "C2/m", "share_of_atoms": 0.556, "formation_energy_eV_per_atom": -0.007, "structure_is_from": "the Materials Project"}, {"formula": "TiTe2", "space_group": "P-3m1", "share_of_atoms": 0.333, "formation_energy_eV_per_atom": -0.83, "structure_is_from": "the Materials Project"}, {"formula": "Te", "share_of_atoms": 0.111}], "energy_above_that_mixture_meV_per_atom": 71}, "structure": {"cell": {"a": 14.411, "b": 3.766, "c": 9.519, "beta": 101.78}, "sites": [["Ti", "2a", 0, 0, 0], ["As", "4i", 0.3297, 0, 0.6628], ["Te", "4i", 0.0157, 0, 0.2958], ["Te", "4i", 0.3168, 0, 0.3587], ["Te", "4i", 0.3579, 0, 0.9728]], "relaxed_in": "r²SCAN+rVV10", "before_relaxation": {"source": "a calculated one from the Alexandria database", "space_group": "C2/m", "cell": {"a": 14.614, "b": 3.75, "c": 9.659, "beta": 101.51}, "sites": [["Ti", "2a", 0, 0, 0], ["As", "4i", 0.3341, 0, 0.657], ["Te", "4i", 0.0138, 0, 0.2956], ["Te", "4i", 0.316, 0, 0.3584], ["Te", "4i", 0.3586, 0, 0.9706]]}}, "notes_on_the_results": {"notes": ["Through its 2 As, Te1 shares an edge with 1 Te, and corners with 8 Te (Te–As–Te 82 to 176°). Through its 3 As, Te2 shares edges with 3 Te, and corners with 9 Te (Te–As–Te 84 to 176°). Through its 1 As, Te3 shares corners with 5 Te (Te–As–Te 85 to 176°). That count leaves out Ti.", "The strongest bonds, judged by their lengths, form layers, and the shortest contact between those is Te–Te at 3.58 Å.", "No lower state came from starting with parallel spins."]}, "run_times": {"relaxation_and_ground_state": ["The learned potential PET-MAD, first guess at the structure, which DFT may not use (9 atoms): 11 s on 4 vCPUs (AMD EPYC).", "r²SCAN+rVV10 single point, 2 runs (9 atoms): 10 s (120 k-points, light settings) and 31 s (36 k-points, spin-polarised) on 4 vCPUs (AMD EPYC).", "r²SCAN+rVV10 single point, 2 runs (9 atoms, 120 k-points, spin-polarised, light settings): 8 to 9 s each on 16 vCPUs (AMD EPYC).", "r²SCAN+rVV10 relaxation, 3 runs (9 atoms): from 21 s (144 k-points, 9 steps) to 43 s (432 k-points, 8 steps) on 16 vCPUs (AMD EPYC), summing to 96 s.", "r²SCAN+rVV10 single point with band energies (9 atoms, 180 k-points, bands at 277 k-points): 17 s on 16 vCPUs (AMD EPYC).", "r²SCAN+rVV10 single point with density of states (9 atoms, 80 k-points, 640-point k-mesh for the density of states): 11 s on 16 vCPUs (AMD EPYC).", "r²SCAN+rVV10+SOC single point with density of states (9 atoms, 80 k-points, 640-point k-mesh for the density of states): 40 s on 16 vCPUs (AMD EPYC).", "Together these used 52 vCPU-minutes."]}}